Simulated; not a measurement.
{"formula": "Mo2BC", "space_group": "Cmcm", "property": "the elastic constants, and the bulk, shear and Young's moduli", "method": {"name": "small strains, starting from the crystal as relaxed in LDA", "program": "our DFT code", "run_in": "LDA", "as_run": ["Our DFT code strained the relaxed crystal, in LDA."], "in_general": "The cell is strained slightly along each independent direction, its atoms are relaxed, and the elastic constants are read from the stresses, in the ground state's own method and magnetic order. The moduli are Hill's means for a dense polycrystal at 0 K. They say how a perfect crystal gives at first, and nothing of when it yields or breaks. Our DFT code, VASP or ABINIT gives the forces and stresses, and our own scripts fit the constants to them. Outside our DFT code they also relax the atoms, and they correct VASP's stress for its cutoff."}, "notes": ["Our DFT code strained the relaxed crystal, in LDA."], "structure": {"cell": {"a": 3.062, "b": 17.273, "c": 3.029}, "sites": [["Mo", "4c", 0, 0.0721, 0.25], ["Mo", "4c", 0, 0.3146, 0.25], ["B", "4c", 0, 0.472, 0.25], ["C", "4c", 0, 0.1915, 0.25]], "relaxed_in": "LDA", "starting_structure": "a calculated one from the Materials Project"}, "values": {"bulk_modulus_in_GPa": 353, "shear_modulus_in_GPa": 206, "Young's_modulus_in_GPa": 517}, "notes_on_the_results": {"notes": ["Elastic constants in GPa (atoms relaxed under strains of about 2%, x along a and y in the plane of a and b): C₁₁ = 581, C₁₂ = 228, C₁₃ = 246, C₂₂ = 611, C₂₃ = 211, C₃₃ = 618, C₄₄ = 187, C₅₅ = 292, C₆₆ = 193.", "A polycrystal, by Hill's mean: bulk modulus 353 GPa, shear modulus 206 GPa, Young's modulus 517 GPa, Poisson's ratio 0.26."]}, "run_times": {"this_calculation": ["Our DFT code, LDA relaxation in a fixed cell for the elastic constants, 6 runs (8 atoms, 22×22×22 k-mesh): from 68 s (4 steps) to 2.0 min (5 steps) on 16 vCPUs, summing to 9.7 min."]}}